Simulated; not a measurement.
{"pair": "Si–Cl", "atomic_numbers": [14, 17], "series": ["Short-range repulsion between Si and another atom", "Short-range repulsion between Cl and another atom"], "about": "The energy of two neutral atoms as they're pushed together, over that of the separate atoms in the same method. It sets how an ion scatters and slows in plasma etching, sputtering and implantation. Each value is that of the lowest electronic state found with the nuclei at rest. A real collision can be too fast to stay in that state, and can eject electrons, and in a solid the neighbours change the last few eV.", "method": "All-electron calculations in PySCF, spin-unrestricted, with scalar relativity (spin-free X2C), Gaussian nuclei, density fitting and no spin–orbit coupling. The basis is Dyall's uncontracted all-electron triple-zeta one, to which we added even-tempered diffuse functions, and d and f functions in its gaps. It has no counterpoise correction. Of the functionals, r²SCAN is the main one, and only ωB97M-V has a term for dispersion.", "search": "At each distance r²SCAN searched the spins and the numbers of filled σ, π, δ and φ orbitals, in the like double-zeta basis, with real orbitals and the symmetry C2v. It moved one electron at a time, tried the neighbouring distances' configurations and orbitals, and tried opposite spins on the two atoms. The other methods ranked up to twelve of its configurations within 2 eV of its lowest, in that basis. Its own lowest few and each of theirs were then run in the triple-zeta basis, where each method gives its lowest. They all start from r²SCAN's orbitals, so they can miss a state that it puts higher or lacks, as where Hartree–Fock would part the two spins further, or slide into another of the same symmetry. No solution's stability was tested, so one may be a saddle point, and too high. For each free atom, up to eight within 2 eV were run in every method. A d-block atom was also run from every high-spin filling of its s and d orbitals, and of their hybrids. Under about 100 eV, Hartree–Fock then made a like search of its own for the pair, and gives the lower of its two results. MP2 and CCSD(T) weren't run on that search's states.", "correlated_methods": "CCSD(T) is unrestricted MP2 in the triple-zeta basis, plus the difference between CCSD(T) and MP2 in the double-zeta one, without its highest empty orbitals. For the pair it's the lowest over the configurations that are lowest in r²SCAN, ωB97M-V or MP2. A run with an amplitude over 0.6 has broken down, and isn't counted, for the pair or for an atom. CCSD(T) also needs the same Hartree–Fock determinant in both bases. So under 100 eV it isn't given where a jump in the difference between their MP2 correlation energies suggests otherwise, as at about 0.2% of points. MP2 and CCSD(T) correlate all 31 electrons.", "formulas": "ZBL, Kr–C and Molière aren't calculations of this pair. They're the general screened Coulomb formulas that simulators of sputtering and implantation use, with the last two on Firsov's screening length, as in SDTrimSP's manual (Mutzke et al., report IPP 2019-02).", "numerical_checks": "A sample of 89 pairs was searched again, about twice as widely. Atoms with open d shells are the hardest to search, and there is one such atom in 39 of those pairs, and two in 14. Of the sample's 1845 distances, the second search was over 0.05 eV lower at 5 (at worst by 0.08 eV, for Mg–La at 2.2 Å, or 4% of its energy of 2.11 eV), and the first at 4 (at worst by 0.12 eV, for Br–Zr at 2 Å, or 7.1% of its energy of -1.67 eV). At 24 test geometries of 12 pairs, a much finer grid, exact integrals on the same density, and dropping fewer nearly dependent functions each moved r²SCAN's repulsion by at most 0.004 eV, and at most 0.7%.", "lab_check": "This sort of pair hasn't been checked against measurements, which we have only for pairs of noble gases. Pairs of noble gases missed our check against 26 curves of 14 pairs, which were fitted to the scattering of fast beams between 1954 and 1974, and mostly come from one review (Leonas, Sov. Phys. Usp. 15, 266 (1973)). At the middles of those curves, from 0.4 to 78 eV, r²SCAN's closest approach is off by a mean 5.4% (the mark was 5%, the signed mean is +3.7% and the worst 13%), CCSD(T)'s by 5.4% and the ZBL formula's by 9.7%. In its changes between pairs, of a mean 0.61 Å, r²SCAN is off by 21% (the mark was a third), with the right sign in 219 of the 222 over 0.1 Å.", "free_atoms_in_r²SCAN": {"Si": {"spin": 2, "highest_filled_level_eV": -4.9}, "Cl": {"spin": 1, "highest_filled_level_eV": -8.44}}, "energies_eV": [{"distance_Å": 0.125, "r²SCAN": 11897.9, "LDA": 11881.3, "PBE0": 11897.0, "ωB97M-V": 11901.2, "Hartree–Fock": 11913.1, "MP2": 11900.7, "CCSD(T)": 11902.9, "ZBL": 11405.7, "Kr–C": 11753.5, "Molière": 11247.9}, {"distance_Å": 0.15, "r²SCAN": 8694.5, "LDA": 8678.9, "PBE0": 8693.4, "ωB97M-V": 8697.5, "Hartree–Fock": 8708.3, "MP2": 8697.3, "CCSD(T)": 8699.1, "ZBL": 8292.8, "Kr–C": 8577.2, "Molière": 8220.4}, {"distance_Å": 0.2, "r²SCAN": 5032.4, "LDA": 5019.2, "PBE0": 5031.1, "ωB97M-V": 5034.6, "Hartree–Fock": 5042.8, "MP2": 5033.6, "CCSD(T)": 5035.1, "ZBL": 4815.9, "Kr–C": 5042.7, "Molière": 4857.0}, {"distance_Å": 0.25, "r²SCAN": 3163.3, "LDA": 3151.7, "PBE0": 3161.9, "ωB97M-V": 3164.8, "Hartree–Fock": 3171.7, "MP2": 3163.4, "CCSD(T)": 3164.7, "ZBL": 3034.7, "Kr–C": 3230.4, "Molière": 3146.6}, {"distance_Å": 0.3, "r²SCAN": 2139.6, "LDA": 2128.7, "PBE0": 2138.1, "ωB97M-V": 2140.5, "Hartree–Fock": 2147.2, "MP2": 2139.5, "CCSD(T)": 2140.7, "ZBL": 2019.5, "Kr–C": 2187.8, "Molière": 2171.3}, {"distance_Å": 0.35, "r²SCAN": 1545.0, "LDA": 1535.1, "PBE0": 1543.5, "ωB97M-V": 1545.5, "Hartree–Fock": 1552.2, "MP2": 1545.1, "CCSD(T)": 1546.1, "ZBL": 1398.9, "Kr–C": 1540.7, "Molière": 1567.9}, {"distance_Å": 0.4, "r²SCAN": 1150.0, "LDA": 1141.8, "PBE0": 1149.2, "ωB97M-V": 1150.6, "Hartree–Fock": 1158.0, "MP2": 1150.9, "CCSD(T)": 1151.9, "ZBL": 999.9, "Kr–C": 1117.1, "Molière": 1170.9}, {"distance_Å": 0.45, "r²SCAN": 835.3, "LDA": 828.7, "PBE0": 834.7, "ωB97M-V": 835.8, "Hartree–Fock": 841.0, "MP2": 835.5, "CCSD(T)": 836.2, "ZBL": 733.0, "Kr–C": 828.8, "Molière": 896.7}, {"distance_Å": 0.5, "r²SCAN": 617.0, "LDA": 611.5, "PBE0": 616.6, "ωB97M-V": 617.5, "Hartree–Fock": 621.6, "MP2": 616.9, "CCSD(T)": 617.3, "ZBL": 548.7, "Kr–C": 626.5, "Molière": 700.1}, {"distance_Å": 0.6, "r²SCAN": 358.3, "LDA": 354.3, "PBE0": 358.1, "ωB97M-V": 358.5, "Hartree–Fock": 361.8, "MP2": 357.9, "CCSD(T)": 358.3, "ZBL": 323.2, "Kr–C": 374.5, "Molière": 444.7}, {"distance_Å": 0.7, "r²SCAN": 224.4, "LDA": 221.1, "PBE0": 224.3, "ωB97M-V": 224.6, "Hartree–Fock": 227.5, "MP2": 224.2, "CCSD(T)": 224.4, "ZBL": 200.4, "Kr–C": 234.7, "Molière": 293.3}, {"distance_Å": 0.8, "r²SCAN": 148.9, "LDA": 146.1, "PBE0": 148.8, "ωB97M-V": 149.0, "Hartree–Fock": 151.8, "MP2": 148.9, "CCSD(T)": 149.0, "ZBL": 129.1, "Kr–C": 152.7, "Molière": 198.4}, {"distance_Å": 0.9, "r²SCAN": 101.7, "LDA": 99.33, "PBE0": 101.5, "ωB97M-V": 101.7, "Hartree–Fock": 104.1, "MP2": 101.6, "CCSD(T)": 101.8, "ZBL": 85.65, "Kr–C": 102.3, "Molière": 136.7}, {"distance_Å": 1.0, "r²SCAN": 68.57, "LDA": 66.5, "PBE0": 68.41, "ωB97M-V": 68.56, "Hartree–Fock": 70.95, "MP2": 68.47, "CCSD(T)": 68.67, "ZBL": 58.18, "Kr–C": 70.14, "Molière": 95.4}, {"distance_Å": 1.1, "r²SCAN": 44.34, "LDA": 42.48, "PBE0": 44.18, "ωB97M-V": 44.28, "Hartree–Fock": 46.56, "MP2": 44.14, "CCSD(T)": 44.4, "ZBL": 40.3, "Kr–C": 49.02, "Molière": 67.29}, {"distance_Å": 1.2, "r²SCAN": 27.05, "LDA": 25.45, "PBE0": 26.94, "ωB97M-V": 27.0, "Hartree–Fock": 29.11, "MP2": 26.85, "CCSD(T)": 27.12, "ZBL": 28.38, "Kr–C": 34.78, "Molière": 47.88}, {"distance_Å": 1.3, "r²SCAN": 15.29, "LDA": 13.92, "PBE0": 15.23, "ωB97M-V": 15.25, "Hartree–Fock": 17.19, "MP2": 15.12, "CCSD(T)": 15.4, "ZBL": 20.29, "Kr–C": 24.98, "Molière": 34.3}, {"distance_Å": 1.4, "r²SCAN": 7.541, "LDA": 6.363, "PBE0": 7.52, "ωB97M-V": 7.512, "Hartree–Fock": 9.313, "MP2": 7.422, "CCSD(T)": 7.686, "ZBL": 14.69, "Kr–C": 18.12, "Molière": 24.73}, {"distance_Å": 1.5, "r²SCAN": 2.554, "LDA": 1.52, "PBE0": 2.561, "ωB97M-V": 2.532, "Hartree–Fock": 4.222, "MP2": 2.479, "CCSD(T)": 2.726, "ZBL": 10.77, "Kr–C": 13.26, "Molière": 17.91}, {"distance_Å": 1.6, "r²SCAN": -0.584, "LDA": -1.513, "PBE0": -0.56, "ωB97M-V": -0.603, "Hartree–Fock": 1.005, "MP2": -0.622, "CCSD(T)": -0.392, "ZBL": 7.987, "Kr–C": 9.762, "Molière": 13.04}, {"distance_Å": 1.8, "r²SCAN": -3.616, "LDA": -4.415, "PBE0": -3.573, "ωB97M-V": -3.635, "Hartree–Fock": -2.127, "MP2": -3.595, "CCSD(T)": -3.396, "ZBL": 4.529, "Kr–C": 5.38, "Molière": 6.983}], "closest_approach": {"about": "The turning point of a head-on collision with that energy in the centre-of-mass frame, by interpolating each method's energies.", "values": [{"energy_eV": 1, "distance_Å": {"r²SCAN": 1.543, "LDA": 1.514, "PBE0": 1.544, "ωB97M-V": 1.543, "Hartree–Fock": 1.6, "MP2": 1.541, "CCSD(T)": 1.549, "ZBL": 2.403, "Kr–C": 2.392, "Molière": 2.446}, "formulas'_errors_in_%_of_r²SCAN's_distance": {"ZBL": 55.7, "Kr–C": 55.0, "Molière": 58.5}, "of_the_methods_but_Hartree–Fock": {"spread_in_%_of_r²SCAN's_distance": 2.3, "against_ZBL": "all stop the atoms closer together"}}, {"energy_eV": 3, "distance_Å": {"r²SCAN": 1.489, "LDA": 1.464, "PBE0": 1.489, "ωB97M-V": 1.488, "Hartree–Fock": 1.533, "MP2": 1.487, "CCSD(T)": 1.493, "ZBL": 1.954, "Kr–C": 2.002, "Molière": 2.077}, "formulas'_errors_in_%_of_r²SCAN's_distance": {"ZBL": 31.2, "Kr–C": 34.4, "Molière": 39.5}, "of_the_methods_but_Hartree–Fock": {"spread_in_%_of_r²SCAN's_distance": 1.9, "against_ZBL": "all stop the atoms closer together"}}, {"energy_eV": 10, "distance_Å": {"r²SCAN": 1.363, "LDA": 1.346, "PBE0": 1.363, "ωB97M-V": 1.363, "Hartree–Fock": 1.389, "MP2": 1.361, "CCSD(T)": 1.365, "ZBL": 1.525, "Kr–C": 1.592, "Molière": 1.684}, "formulas'_errors_in_%_of_r²SCAN's_distance": {"ZBL": 11.8, "Kr–C": 16.8, "Molière": 23.6}, "of_the_methods_but_Hartree–Fock": {"spread_in_%_of_r²SCAN's_distance": 1.4, "against_ZBL": "all stop the atoms closer together"}}, {"energy_eV": 30, "distance_Å": {"r²SCAN": 1.18, "LDA": 1.169, "PBE0": 1.179, "ωB97M-V": 1.18, "Hartree–Fock": 1.194, "MP2": 1.179, "CCSD(T)": 1.18, "ZBL": 1.184, "Kr–C": 1.244, "Molière": 1.341}, "formulas'_errors_in_%_of_r²SCAN's_distance": {"ZBL": 0.3, "Kr–C": 5.4, "Molière": 13.6}, "of_the_methods_but_Hartree–Fock": {"spread_in_%_of_r²SCAN's_distance": 0.9, "against_ZBL": "all stop the atoms closer together"}}, {"energy_eV": 100, "distance_Å": {"r²SCAN": 0.904, "LDA": 0.898, "PBE0": 0.904, "ωB97M-V": 0.904, "Hartree–Fock": 0.911, "MP2": 0.904, "CCSD(T)": 0.905, "ZBL": 0.861, "Kr–C": 0.906, "Molière": 0.987}, "formulas'_errors_in_%_of_r²SCAN's_distance": {"ZBL": -4.7, "Kr–C": 0.2, "Molière": 9.1}, "of_the_methods_but_Hartree–Fock": {"spread_in_%_of_r²SCAN's_distance": 0.7, "against_ZBL": "all stop the atoms farther apart"}}, {"energy_eV": 300, "distance_Å": {"r²SCAN": 0.636, "LDA": 0.634, "PBE0": 0.636, "ωB97M-V": 0.636, "Hartree–Fock": 0.639, "MP2": 0.636, "CCSD(T)": 0.636, "ZBL": 0.615, "Kr–C": 0.646, "Molière": 0.694}, "formulas'_errors_in_%_of_r²SCAN's_distance": {"ZBL": -3.4, "Kr–C": 1.6, "Molière": 9.1}, "of_the_methods_but_Hartree–Fock": {"spread_in_%_of_r²SCAN's_distance": 0.4, "against_ZBL": "all stop the atoms farther apart"}}, {"energy_eV": 1000, "distance_Å": {"r²SCAN": 0.422, "LDA": 0.4208, "PBE0": 0.4219, "ωB97M-V": 0.4221, "Hartree–Fock": 0.423, "MP2": 0.4221, "CCSD(T)": 0.4222, "ZBL": 0.4, "Kr–C": 0.4182, "Molière": 0.4291}, "formulas'_errors_in_%_of_r²SCAN's_distance": {"ZBL": -5.2, "Kr–C": -0.9, "Molière": 1.7}, "of_the_methods_but_Hartree–Fock": {"spread_in_%_of_r²SCAN's_distance": 0.3, "against_ZBL": "all stop the atoms farther apart"}}, {"energy_eV": 3000, "distance_Å": {"r²SCAN": 0.2563, "LDA": 0.2559, "PBE0": 0.2563, "ωB97M-V": 0.2564, "Hartree–Fock": 0.2567, "MP2": 0.2563, "CCSD(T)": 0.2564, "ZBL": 0.2513, "Kr–C": 0.259, "Molière": 0.256}, "formulas'_errors_in_%_of_r²SCAN's_distance": {"ZBL": -1.9, "Kr–C": 1.1, "Molière": -0.1}, "of_the_methods_but_Hartree–Fock": {"spread_in_%_of_r²SCAN's_distance": 0.2, "against_ZBL": "all stop the atoms farther apart"}}]}, "momentum_transfer_cross_section": {"about": "The classical scattering integral of 1 − cos θ over the impact area, at that energy in the centre-of-mass frame, by our own quadrature. A calculated curve counts only where it's positive, so the pair's attraction is left out. The nuclear stopping is the energy that the moving atom loses to one at rest, integrated over the impact area, and so is that area times half its loss in a head-on collision. It's for the elements' mean masses, and leaves out electronic stopping.", "values": [{"energy_eV": 100, "area_Å²": {"r²SCAN": 3.16, "LDA": 3.12, "PBE0": 3.16, "ωB97M-V": 3.16, "Hartree–Fock": 3.21, "MP2": 3.16, "CCSD(T)": 3.16, "ZBL": 2.86, "Kr–C": 3.17, "Molière": 3.75}, "formulas'_errors_in_%_of_r²SCAN's_area": {"ZBL": -9.5, "Kr–C": 0.3, "Molière": 18.6}, "nuclear_stopping": {"Si on Cl": {"energy_in_the_laboratory_eV": 179, "eV_Å²": {"r²SCAN": 279.0, "ZBL": 253.0}}, "Cl on Si": {"energy_in_the_laboratory_eV": 226, "eV_Å²": {"r²SCAN": 353.0, "ZBL": 319.0}}}}, {"energy_eV": 300, "area_Å²": {"r²SCAN": 1.67, "LDA": 1.66, "PBE0": 1.67, "ωB97M-V": 1.68, "Hartree–Fock": 1.69, "MP2": 1.67, "CCSD(T)": 1.67, "ZBL": 1.52, "Kr–C": 1.68, "Molière": 1.98}, "formulas'_errors_in_%_of_r²SCAN's_area": {"ZBL": -9.3, "Kr–C": 0.4, "Molière": 18.2}, "nuclear_stopping": {"Si on Cl": {"energy_in_the_laboratory_eV": 538, "eV_Å²": {"r²SCAN": 444.0, "ZBL": 403.0}}, "Cl on Si": {"energy_in_the_laboratory_eV": 679, "eV_Å²": {"r²SCAN": 561.0, "ZBL": 509.0}}}}, {"energy_eV": 1000, "area_Å²": {"r²SCAN": 0.744, "LDA": 0.74, "PBE0": 0.744, "ωB97M-V": 0.745, "Hartree–Fock": 0.748, "MP2": 0.744, "CCSD(T)": 0.745, "ZBL": 0.679, "Kr–C": 0.748, "Molière": 0.825}, "formulas'_errors_in_%_of_r²SCAN's_area": {"ZBL": -8.7, "Kr–C": 0.4, "Molière": 10.8}, "nuclear_stopping": {"Si on Cl": {"energy_in_the_laboratory_eV": 1792, "eV_Å²": {"r²SCAN": 658.0, "ZBL": 601.0}}, "Cl on Si": {"energy_in_the_laboratory_eV": 2262, "eV_Å²": {"r²SCAN": 831.0, "ZBL": 758.0}}}}, {"energy_eV": 3000, "area_Å²": {"r²SCAN": 0.31, "LDA": 0.308, "PBE0": 0.31, "ωB97M-V": 0.31, "Hartree–Fock": 0.311, "MP2": 0.31, "CCSD(T)": 0.31, "ZBL": 0.288, "Kr–C": 0.311, "Molière": 0.316}, "formulas'_errors_in_%_of_r²SCAN's_area": {"ZBL": -6.9, "Kr–C": 0.5, "Molière": 2.1}, "nuclear_stopping": {"Si on Cl": {"energy_in_the_laboratory_eV": 5377, "eV_Å²": {"r²SCAN": 822.0, "ZBL": 765.0}}, "Cl on Si": {"energy_in_the_laboratory_eV": 6787, "eV_Å²": {"r²SCAN": 1040.0, "ZBL": 966.0}}}}]}, "electronic_states": {"about": "In r²SCAN. The screening is the energy as a share of the bare nuclei's repulsion. The spin is the excess of electrons with one spin over those with the other, or 2S. Where S² is well over S(S + 1), the determinant mixes several spin states, and its spin needn't be the true ground state's. Other methods' spins are given where their lowest configuration's differs. A dipole is positive if the second atom's end is. The next configuration's energy is over the lowest's, and is given only where one that was run lies within 1 eV. It has to differ in its numbers of σ, π, δ or φ electrons, or of doubly filled orbitals.", "values": [{"distance_Å": 0.125, "screening": 0.434, "electrons": "15 σ, 12 π, 4 δ", "spin": 1, "S²": 0.75, "highest_filled_level_eV": -2.92, "dipole_D": -1.15, "starts_tried": 5}, {"distance_Å": 0.15, "screening": 0.381, "electrons": "15 σ, 12 π, 4 δ", "spin": 1, "S²": 0.75, "highest_filled_level_eV": -2.71, "dipole_D": -1.65, "next_configuration_eV": 0.9, "starts_tried": 6}, {"distance_Å": 0.2, "screening": 0.294, "electrons": "15 σ, 12 π, 4 δ", "spin": 1, "S²": 0.75, "highest_filled_level_eV": -2.15, "dipole_D": -1.02, "starts_tried": 7}, {"distance_Å": 0.25, "screening": 0.231, "electrons": "15 σ, 12 π, 4 δ", "spin": 1, "S²": 0.75, "highest_filled_level_eV": -5.84, "dipole_D": 1.56, "starts_tried": 8}, {"distance_Å": 0.3, "screening": 0.187, "electrons": "15 σ, 12 π, 4 δ", "spin": 1, "S²": 0.76, "highest_filled_level_eV": -7.05, "dipole_D": 0.9, "starts_tried": 9}, {"distance_Å": 0.35, "screening": 0.158, "electrons": "16 σ, 12 π, 3 δ", "spin": 1, "S²": 0.75, "highest_filled_level_eV": -8.01, "dipole_D": 0.69, "next_configuration_eV": 0.37, "starts_tried": 9}, {"distance_Å": 0.4, "screening": 0.134, "electrons": "17 σ, 12 π, 2 δ", "spin": 3, "S²": 3.76, "highest_filled_level_eV": -5.99, "dipole_D": -0.51, "starts_tried": 18}, {"distance_Å": 0.45, "screening": 0.11, "electrons": "17 σ, 12 π, 2 δ", "spin": 3, "S²": 3.76, "highest_filled_level_eV": -5.67, "dipole_D": -0.62, "starts_tried": 16}, {"distance_Å": 0.5, "screening": 0.09, "electrons": "17 σ, 12 π, 2 δ", "spin": 3, "S²": 3.76, "highest_filled_level_eV": -4.88, "dipole_D": -0.65, "spin_in_other_methods": {"ωB97M-V": 1, "Hartree–Fock": 1, "MP2": 1, "CCSD(T)": 1}, "next_configuration_eV": 0.31, "starts_tried": 12}, {"distance_Å": 0.6, "screening": 0.0627, "electrons": "18 σ, 12 π, 1 δ", "spin": 1, "S²": 0.75, "highest_filled_level_eV": -5.19, "dipole_D": 1.05, "next_configuration_eV": 0.95, "starts_tried": 12}, {"distance_Å": 0.7, "screening": 0.0458, "electrons": "18 σ, 12 π, 1 δ", "spin": 1, "S²": 0.75, "highest_filled_level_eV": -3.54, "dipole_D": 1.43, "starts_tried": 14}, {"distance_Å": 0.8, "screening": 0.0348, "electrons": "18 σ, 12 π, 1 δ", "spin": 1, "S²": 0.75, "highest_filled_level_eV": -2.26, "dipole_D": 1.65, "next_configuration_eV": 0.6, "starts_tried": 16}, {"distance_Å": 0.9, "screening": 0.0267, "electrons": "18 σ, 13 π", "spin": 1, "S²": 0.78, "highest_filled_level_eV": -2.43, "dipole_D": 3.81, "next_configuration_eV": 0.68, "starts_tried": 14}, {"distance_Å": 1.0, "screening": 0.02, "electrons": "18 σ, 13 π", "spin": 1, "S²": 0.77, "highest_filled_level_eV": -2.41, "dipole_D": 3.61, "starts_tried": 11}, {"distance_Å": 1.1, "screening": 0.0142, "electrons": "18 σ, 13 π", "spin": 1, "S²": 0.76, "highest_filled_level_eV": -2.44, "dipole_D": 3.46, "starts_tried": 10}, {"distance_Å": 1.2, "screening": 0.00947, "electrons": "18 σ, 13 π", "spin": 1, "S²": 0.76, "highest_filled_level_eV": -2.54, "dipole_D": 3.29, "starts_tried": 9}, {"distance_Å": 1.3, "screening": 0.0058, "electrons": "18 σ, 13 π", "spin": 1, "S²": 0.76, "highest_filled_level_eV": -2.71, "dipole_D": 3.05, "starts_tried": 7}, {"distance_Å": 1.4, "screening": 0.00308, "electrons": "18 σ, 13 π", "spin": 1, "S²": 0.76, "highest_filled_level_eV": -2.92, "dipole_D": 2.75, "starts_tried": 7}, {"distance_Å": 1.5, "screening": 0.00112, "electrons": "18 σ, 13 π", "spin": 1, "S²": 0.76, "highest_filled_level_eV": -3.15, "dipole_D": 2.38, "starts_tried": 7}, {"distance_Å": 1.6, "screening": -0.000273, "electrons": "18 σ, 13 π", "spin": 1, "S²": 0.76, "highest_filled_level_eV": -3.38, "dipole_D": 1.95, "starts_tried": 7}, {"distance_Å": 1.8, "screening": -0.0019, "electrons": "18 σ, 13 π", "spin": 1, "S²": 0.76, "highest_filled_level_eV": -3.85, "dipole_D": 0.92, "starts_tried": 7}]}, "convergence_with_the_basis": [{"distance_Å": 0.25, "r²SCAN_eV": {"double_zeta": 3192.4, "triple_zeta": 3163.3, "quadruple_zeta": 3161.5}, "triple_over_quadruple_in_%": 0.1}, {"distance_Å": 0.6, "r²SCAN_eV": {"double_zeta": 361.1, "triple_zeta": 358.3, "quadruple_zeta": 358.2}, "triple_over_quadruple_in_%": 0.0}, {"distance_Å": 1.2, "r²SCAN_eV": {"double_zeta": 27.38, "triple_zeta": 27.05, "quadruple_zeta": 27.03}, "triple_over_quadruple_in_%": 0.1}, {"distance_Å": 1.5, "r²SCAN_eV": {"double_zeta": 2.734, "triple_zeta": 2.554, "quadruple_zeta": 2.537}, "triple_over_quadruple_in_%": 0.7}], "against_VASP": {"about": "How close VASP's PAW files can come. These are other runs than those above: r²SCAN without spin and with Fermi smearing of 0.3 eV, for the pair and its atoms, so that both codes treat spin and occupations alike. The values are free energies. VASP had its PBE-made files, a cubic box of 11 Å and the stated cutoff. Its error is against PySCF with all electrons, and includes those of its frozen cores, its overlapping spheres, its cutoff and its box, and that of PySCF's basis. The box's reached 3.5% in tests with Cs, at 3 eV. VASP's error is given as a percentage only where the all-electron repulsion is over 3 eV. A null is a run that didn't converge or finish, as VASP's may not where its spheres overlap far.", "values": [{"distance_Å": 0.7, "all_electrons_eV": 224.4, "VASP_eV": {"Si and Cl at 400 eV": 217.8, "Si_sv_GW and Cl_h at 900 eV": 206.8}, "error_in_%": {"Si and Cl at 400 eV": -2.9, "Si_sv_GW and Cl_h at 900 eV": -7.8}}, {"distance_Å": 0.8, "all_electrons_eV": 148.7, "VASP_eV": {"Si and Cl at 400 eV": 158.0, "Si_sv_GW and Cl_h at 900 eV": 139.8}, "error_in_%": {"Si and Cl at 400 eV": 6.2, "Si_sv_GW and Cl_h at 900 eV": -6.0}}, {"distance_Å": 0.9, "all_electrons_eV": 101.4, "VASP_eV": {"Si and Cl at 400 eV": 111.4, "Si_sv_GW and Cl_h at 900 eV": 97.52}, "error_in_%": {"Si and Cl at 400 eV": 9.8, "Si_sv_GW and Cl_h at 900 eV": -3.9}}, {"distance_Å": 1.0, "all_electrons_eV": 68.37, "VASP_eV": {"Si and Cl at 400 eV": 73.72, "Si_sv_GW and Cl_h at 900 eV": 67.11}, "error_in_%": {"Si and Cl at 400 eV": 7.8, "Si_sv_GW and Cl_h at 900 eV": -1.8}}, {"distance_Å": 1.1, "all_electrons_eV": 44.12, "VASP_eV": {"Si and Cl at 400 eV": 45.85, "Si_sv_GW and Cl_h at 900 eV": 43.92}, "error_in_%": {"Si and Cl at 400 eV": 3.9, "Si_sv_GW and Cl_h at 900 eV": -0.5}}, {"distance_Å": 1.2, "all_electrons_eV": 26.83, "VASP_eV": {"Si and Cl at 400 eV": 26.96, "Si_sv_GW and Cl_h at 900 eV": 26.88}, "error_in_%": {"Si and Cl at 400 eV": 0.5, "Si_sv_GW and Cl_h at 900 eV": 0.2}}, {"distance_Å": 1.3, "all_electrons_eV": 15.06, "VASP_eV": {"Si and Cl at 400 eV": 14.75, "Si_sv_GW and Cl_h at 900 eV": 15.1}, "error_in_%": {"Si and Cl at 400 eV": -2.1, "Si_sv_GW and Cl_h at 900 eV": 0.2}}, {"distance_Å": 1.4, "all_electrons_eV": 7.314, "VASP_eV": {"Si and Cl at 400 eV": 7.007, "Si_sv_GW and Cl_h at 900 eV": 7.313}, "error_in_%": {"Si and Cl at 400 eV": -4.2, "Si_sv_GW and Cl_h at 900 eV": 0.0}}, {"distance_Å": 1.5, "all_electrons_eV": 2.334, "VASP_eV": {"Si and Cl at 400 eV": 2.128, "Si_sv_GW and Cl_h at 900 eV": 2.326}}, {"distance_Å": 1.6, "all_electrons_eV": -0.794, "VASP_eV": {"Si and Cl at 400 eV": -0.919, "Si_sv_GW and Cl_h at 900 eV": -0.803}}, {"distance_Å": 1.8, "all_electrons_eV": -3.8, "VASP_eV": {"Si and Cl at 400 eV": -3.855, "Si_sv_GW and Cl_h at 900 eV": -3.814}}, {"distance_Å": 2.0, "all_electrons_eV": -4.618, "VASP_eV": {"Si and Cl at 400 eV": -4.648, "Si_sv_GW and Cl_h at 900 eV": -4.635}}]}, "run_times": ["a free atom's levels in PySCF, in r²SCAN and then Hartree–Fock, to choose its frozen core, 2 runs (1 atoms): 2 s each on 16 vCPUs (AMD EPYC).", "all-electron runs of a free atom in PySCF: a search of its configurations in r²SCAN, and then LDA, PBE0, ωB97M-V, Hartree–Fock, MP2 and CCSD(T), 2 runs (1 atoms): 9 to 12 s each on 16 vCPUs (AMD EPYC).", "all-electron runs of the pair at each distance in PySCF: a search of its configurations in r²SCAN, and then LDA, PBE0, ωB97M-V, Hartree–Fock, MP2 and CCSD(T) (2 atoms): 1,621 s on 16 vCPUs (AMD EPYC).", "a search of the pair's configurations, in all-electron Hartree–Fock in PySCF (2 atoms): 38 s on 16 vCPUs (Intel Xeon).", "all-electron r²SCAN single points without spin in PySCF, of the pair and its atoms (2 atoms): 22 s on 16 vCPUs (AMD EPYC)."]}